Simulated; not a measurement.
{"formula": "SrGa3Al", "space_group": "I4mm", "property": "orbital make-up of the electronic states", "method": {"name": "r²SCAN, with Löwdin's projections of the states", "program": "our DFT code", "known_error": "In our tests on 61 crystals, our DFT code and VASP agreed within 0.05 eV on a centre and 1 point on a share nine times in ten, but another choice of orbitals often changes a share by 10 to 60% of itself, and typically moves a centre by 0.1 eV, or by 0.3 for an early metal's d and 0.7 for a metal's p."}, "notes": ["Our DFT code projects the states on free atoms' orbitals, made orthogonal by Löwdin's method, and our own script averages over energy, so counts and shares are approximate.", "A shell's centre is the mean energy of the middle 80% of its filled states, over all its element's atoms, and its marks are the means around their 10% and 90% points. Its count includes its share of the bonds, so a formally empty shell has one too.", "Energies are from the Fermi level, and states are counted down to −17 eV. A shell may have gaps between its marks, so its centre is a mean and needn't be a level. Weight in a distant band can pull a mark far out, and the centre too.", "Densities of states are of both spins, and are converged to about 5%, except beside narrow peaks and in dips. Those at the Fermi level are averaged over about 0.1 eV, so beside a steep edge they take in its tail.", "The rest of the states lies in shells that aren't named, such as most elements' outer s, or in no orbital, as between the atoms. Most metals' empty p shells aren't projected on, so their neighbours' counts and shares take in part of that weight.", "The empty d shell of Sr is projected on for the shares, and not for the counts.", "The d shell of Sr is wide enough to take in part of the neighbours' states, so its weight at the Fermi level can be too high."], "structure": {"cell": {"a": 4.452, "c": 10.747}, "sites": [["Sr", "2a", 0, 0, 0], ["Ga", "2a", 0, 0, 0.3875], ["Ga", "4b", 0, 0.5, 0.2544], ["Al", "2a", 0, 0, 0.6244]], "relaxed_in": "r²SCAN", "starting_structure": "a calculated one from the Alexandria database"}, "values": {"filled_shells": {"Ga 4s": {"electrons_per_atom": 1.1, "centre_eV": -6.52, "lower_mark_eV": -9.7, "upper_mark_eV": -2.1}, "Ga 4p": {"electrons_per_atom": 2.3, "centre_eV": -3.3, "lower_mark_eV": -7.9, "upper_mark_eV": -0.8}, "Al 3p": {"electrons_per_atom": 2.3, "centre_eV": -3.34, "lower_mark_eV": -7.8, "upper_mark_eV": -0.8}}, "states_at_the_fermi_level_per_eV_per_atom": 0.2, "mean_states_per_eV_per_atom_in_ranges_from_the_fermi_level": {"−1.5 to 0 eV": 0.32, "−0.3 to 0 eV": 0.21, "0 to 0.3 eV": 0.2, "0 to 1.5 eV": 0.35}, "shares_at_the_fermi_level_percent": {"Ga 4p": 50, "Al 3p": 19, "Sr 4d": 15, "Ga 4s": 13, "the rest": 4}, "states_at_the_fermi_level_per_eV_per_atom_of_its_element": {"Sr 4d": 0.15, "Ga 4s": 0.042, "Ga 4p": 0.16, "Al 3p": 0.19}}, "ground_state": {"method": "r²SCAN", "program": "our DFT code", "energy_above_hull_meV_per_atom": 29, "magnetic_order": "none"}, "notes_on_the_results": {"notes": ["Within 1.5 eV of the Fermi level the density of states, per eV and atom and averaged over about 0.1 eV, is highest (0.70) at +1.25 eV. Within 1.5 eV of the Fermi level it is lowest (0.18) at +0.05 eV."]}, "run_times": {"this_property": ["Our DFT code, r²SCAN single point with density of states, 2 runs (5 atoms, 9×9×9 k-mesh, 16×16×16 k-mesh for the density of states): 52 to 53 s each on 4 vCPUs (AMD EPYC).", "Of these, the runs added for the analysis of the shells (methods run: r²SCAN) used 3.5 vCPU-minutes.", "Of these, the runs added for the analysis of the Fermi level (methods run: r²SCAN) used 3.5 vCPU-minutes.", "A calculation may also rest on runs that weren't added for it."]}}